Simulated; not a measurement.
{"material": "amorphous Si₆₄B₁₈Mg₁₈ oxide", "family": "silicate glasses and oxynitrides", "design": {"base": "Si", "second": "B", "second_percent": 18, "third": "Mg", "third_percent": 18, "fourth": null, "fourth_percent": 0, "nitrogen": 0}, "nominal_atomic_percent": {"B": 6.59, "Mg": 6.59, "O": 63.37, "Si": 23.44}, "method": "One cell of this glass, which learned potentials quenched from the melt and DFT then relaxed. One cell's values scatter about the glass's. Springs kept the hot anions from pairing. So fast a quench leaves more disorder than a real glass has, and the composition may really crystallise or unmix. VASP then calculated the cells in r²SCAN+rVV10 at one k-point, without spin. A cell counts as relaxed if no force is over 0.15 eV/Å. A learned potential proposes how the ions follow a strain or a field, and directions in which it slides are pinned. That can leave one cell's modulus a fifth too high. The moduli are Voigt's averages, an upper bound. Neighbours are counted within 1.32 times the cation's usual distance to its three nearest anions, and their means are over the cations. The mean bond length averages each kind of bond's median. The formation energy is from the elements' crystals and molecules, whose runs had their own cutoff and k-meshes, with no correction. The electrons' responses are plain r²SCAN's. The spectrum is of independent electrons on a finer mesh, with the empty bands raised by HSE06's shift. Tauc's line is fitted where α is 30,000 to 200,000 per cm, and no gap is given where it ends well below the cells' lowest transitions. The index is at 633 nm, from ε∞ in a finite field, with that spectrum's dispersion.", "check_against_measurements": {"summary": "Against measurements on dense films and bulk glasses of oxides and oxynitrides, this method's mean error, and its root-mean-square error in a change, were: density 1% low and 5% (45 cases); Young's modulus 18% low and 21% (29 cases); index 1% high and 3% (34 cases); dielectric constant κ 3% low and 37% (76 cases); Tauc gap 13% low and 23% (31 cases, and 1 with no value). Over amorphous materials of all sorts, they were 1% high and 2% for 50 bond lengths, and 1% high and 13% for 53 coordination numbers. No formation energy or thermal conductivity was compared.", "properties": {"density": {"bar": "met", "least_change_taken_as_resolved": "12%"}, "Young's modulus": {"bar": "missed, with an error in a change of 21% (23% among films), against a bar of 11% and 64% for predicting no change", "least_change_taken_as_resolved": "26%"}, "refractive index": {"bar": "missed, with an error in a change of 4.1% among films, against a bar of 3.5% and 19% for predicting no change", "least_change_taken_as_resolved": "7%"}, "dielectric constant κ": {"bar": "missed, with an error in a change of 37% (45% among films), against a bar of 15% and 90% for predicting no change", "least_change_taken_as_resolved": "57%"}, "Tauc gap": {"bar": "missed, with an error in a change of 23%, against a bar of 9% and 39% for predicting no change", "least_change_taken_as_resolved": "26%"}, "mean bond length": {"bar": "missed, with an error in a change of 2.7% among films, against a bar of 2% and 22% for predicting no change", "least_change_taken_as_resolved": "4%"}, "mean coordination number": {"bar": "missed, with an error in a change of 13% (15% among films), against a bar of 10% and 69% for predicting no change", "least_change_taken_as_resolved": "17%"}}}, "atoms_in_the_cell": {"B": 6, "Mg": 7, "O": 62, "Si": 23}, "density_g_per_cm3": 2.314, "youngs_modulus_gpa": 63.6, "mean_coordination": 3.889, "mean_bond_length_angstrom": 1.666, "formation_energy_ev_per_atom": -2.886, "bulk_modulus_gpa": 43.042, "shear_modulus_gpa": 25.364, "failures": [], "structure_from_the_learned_potential": {"cubic_cell_side_angstrom": 11.046, "positions_angstrom": {"B": [[8.544, 3.462, 4.757], [8.392, 5.342, 6.325], [1.664, 0.769, 5.91], [4.011, 4.554, 2.281], [6.722, 0.718, 0.409], [1.462, 5.199, 9.136]], "Mg": [[2.328, 1.358, 8.36], [11.003, 2.26, 3.422], [1.228, 3.499, 6.699], [4.204, 6.826, 0.685], [8.337, 1.637, 2.557], [6.478, 8.635, 2.478], [3.592, 3.874, 10.36]], "O": [[6.568, 7.08, 3.987], [5.721, 4.506, 4.616], [5.974, 8.24, 6.264], [10.438, 9.961, 0.888], [4.055, 3.961, 1.133], [10.379, 8.517, 9.377], [1.565, 10.73, 6.787], [1.49, 0.667, 0.885], [8.08, 0.332, 3.889], [6.405, 2.209, 8.433], [4.15, 6.903, 7.675], [10.499, 3.366, 10.791], [7.613, 8.723, 9.731], [4.971, 2.53, 6.313], [1.698, 4.407, 10.371], [1.16, 5.892, 3.372], [9.118, 7.713, 0.515], [3.817, 2.611, 8.858], [6.486, 1.161, 1.705], [7.443, 4.141, 9.904], [1.021, 3.582, 1.995], [1.884, 10.033, 2.74], [2.423, 7.018, 1.345], [9.183, 2.981, 3.681], [7.481, 1.588, 10.735], [10.36, 10.084, 3.802], [11.011, 7.91, 2.34], [6.347, 10.53, 0.03], [8.157, 4.749, 7.515], [1.122, 0.614, 4.614], [8.487, 9.063, 2.522], [5.582, 10.151, 3.189], [3.817, 0.795, 2.182], [3.434, 8.948, 6.353], [4.241, 6.715, 5.036], [0.938, 3.552, 4.626], [10.559, 0.838, 10.274], [8.203, 8.981, 5.05], [1.859, 4.783, 7.962], [0.597, 2.395, 8.427], [2.203, 1.862, 6.395], [4.802, 8.922, 9.666], [5.446, 1.864, 3.876], [0.095, 5.73, 0.982], [6.466, 6.424, 8.897], [10.178, 1.294, 1.899], [8.937, 6.367, 9.392], [2.085, 8.572, 9.783], [3.38, 9.811, 0.583], [8.096, 6.667, 6.173], [5.915, 7.996, 0.741], [0.79, 6.361, 9.386], [3.09, 10.945, 9.218], [4.82, 5.755, 2.514], [1.263, 8.919, 4.975], [7.455, 2.822, 5.313], [9.048, 2.373, 8.809], [3.224, 4.221, 3.371], [4.202, 5.741, 10.06], [5.202, 4.533, 7.873], [1.059, 8.18, 7.441], [8.957, 4.667, 5.292]], "Si": [[1.609, 4.355, 3.416], [7.239, 7.763, 5.396], [1.84, 9.157, 6.456], [7.731, 5.42, 8.94], [3.32, 9.625, 9.996], [0.546, 4.265, 0.524], [5.315, 0.618, 2.827], [4.443, 7.707, 6.328], [0.824, 7.923, 9.024], [5.05, 2.925, 7.884], [7.589, 2.575, 9.447], [9.0, 7.875, 9.961], [8.753, 9.989, 3.909], [4.939, 5.919, 8.661], [6.192, 8.99, 10.521], [2.682, 10.854, 1.587], [10.5, 2.274, 9.525], [9.815, 8.666, 1.587], [5.29, 5.956, 4.07], [10.917, 0.45, 0.746], [5.868, 2.906, 5.028], [0.897, 10.118, 3.986], [1.008, 6.712, 1.959]]}}, "structure_relaxed_by_dft": {"cubic_cell_side_angstrom": 11.035, "positions_angstrom": {"B": [[8.551, 3.468, 4.759], [8.385, 5.34, 6.329], [1.667, 0.774, 5.887], [4.023, 4.518, 2.272], [6.714, 0.71, 0.415], [1.484, 5.193, 9.128]], "Mg": [[2.322, 1.36, 8.332], [10.996, 2.244, 3.426], [1.257, 3.517, 6.677], [4.202, 6.824, 0.699], [8.328, 1.657, 2.539], [6.472, 8.611, 2.464], [3.6, 3.856, 10.365]], "O": [[6.555, 7.079, 3.978], [5.713, 4.5, 4.599], [5.957, 8.244, 6.252], [10.435, 9.956, 0.882], [4.108, 3.893, 1.141], [10.371, 8.51, 9.376], [1.55, 10.723, 6.766], [1.498, 0.674, 0.884], [8.064, 0.359, 3.881], [6.391, 2.21, 8.451], [4.14, 6.897, 7.67], [10.49, 3.376, 10.758], [7.608, 8.724, 9.724], [4.974, 2.531, 6.314], [1.711, 4.404, 10.373], [1.15, 5.88, 3.376], [9.107, 7.71, 0.524], [3.803, 2.598, 8.856], [6.478, 1.14, 1.717], [7.438, 4.137, 9.92], [1.018, 3.581, 1.986], [1.879, 10.001, 2.719], [2.418, 7.012, 1.355], [9.186, 2.978, 3.681], [7.48, 1.594, 10.75], [10.343, 10.091, 3.801], [10.994, 7.908, 2.354], [6.32, 10.529, 0.009], [8.14, 4.752, 7.524], [1.136, 0.612, 4.586], [8.47, 9.075, 2.516], [5.583, 10.118, 3.204], [3.819, 0.776, 2.196], [3.42, 8.942, 6.34], [4.229, 6.702, 5.032], [0.939, 3.535, 4.622], [10.571, 0.844, 10.249], [8.195, 8.981, 5.044], [1.906, 4.778, 7.959], [0.597, 2.41, 8.395], [2.213, 1.867, 6.375], [4.792, 8.91, 9.633], [5.442, 1.857, 3.881], [0.086, 5.732, 0.983], [6.448, 6.423, 8.908], [10.167, 1.306, 1.882], [8.926, 6.362, 9.397], [2.086, 8.547, 9.777], [3.382, 9.809, 0.565], [8.063, 6.66, 6.169], [5.902, 7.989, 0.728], [0.783, 6.342, 9.369], [3.07, 10.926, 9.179], [4.808, 5.747, 2.501], [1.253, 8.902, 4.962], [7.453, 2.834, 5.314], [9.033, 2.364, 8.8], [3.218, 4.208, 3.36], [4.183, 5.735, 10.069], [5.194, 4.529, 7.883], [1.051, 8.172, 7.435], [8.971, 4.664, 5.306]], "Si": [[1.604, 4.343, 3.411], [7.226, 7.765, 5.389], [1.825, 9.147, 6.445], [7.716, 5.418, 8.951], [3.314, 9.612, 9.968], [0.544, 4.269, 0.52], [5.317, 0.602, 2.847], [4.43, 7.701, 6.322], [0.82, 7.907, 9.018], [5.04, 2.92, 7.885], [7.583, 2.571, 9.455], [8.99, 7.872, 9.959], [8.734, 10.002, 3.905], [4.921, 5.918, 8.668], [6.177, 8.985, 10.497], [2.684, 10.837, 1.582], [10.492, 2.279, 9.498], [9.804, 8.669, 1.592], [5.281, 5.952, 4.057], [10.913, 0.457, 0.737], [5.868, 2.904, 5.027], [0.893, 10.099, 3.967], [1.001, 6.708, 1.968]]}}, "run_times": ["melt and quench on the learned potential PET-MAD-S 1.6 (with VASP's single points, to correct its pressure), 6 runs (96 to 101 atoms): 6,143 to 8,176 s each on 4 vCPUs (AMD EPYC).", "r²SCAN+rVV10 relaxation in VASP, 6 runs (96 to 101 atoms): 278 to 1,565 s each on 16 vCPUs (AMD EPYC).", "r²SCAN response to a field in VASP, 4 runs (96 to 101 atoms): 1,213 to 2,446 s each on 16 vCPUs (AMD EPYC).", "r²SCAN+rVV10 force constants in VASP, 4 runs (96 to 101 atoms): 488 to 640 s each on 16 vCPUs (AMD EPYC).", "r²SCAN+rVV10 elastic constants in VASP, with no result: 855 s on 16 vCPUs (Intel Xeon).", "HSE06 levels in VASP, 4 runs (96 to 101 atoms): 132 to 167 s each on 16 vCPUs (AMD EPYC).", "r²SCAN optical spectrum in VASP, 4 runs (96 to 101 atoms): 522 to 579 s each on 16 vCPUs (AMD EPYC).", "r²SCAN response to a field in VASP (again, by damped steps, as the Born charges had missed their sum rule), 2 runs (96 to 101 atoms): 2,267 to 4,014 s each on 16 vCPUs (AMD EPYC).", "r²SCAN+rVV10 elastic constants in VASP, 5 runs (96 to 101 atoms): 710 to 1,449 s each on 16 vCPUs (AMD EPYC, Intel Xeon)."]}